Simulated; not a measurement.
{"formula": "La2MnAlO6", "space_group": "P4/mmm", "property": "magnetic moments under pressure", "method": {"name": "r²SCAN+U (U = 1.7 eV on Mn), from cells of slightly less and more volume with the shape and atoms relaxed, at 0 K", "program": "dft", "known_error": "In our tests of r²SCAN on three strongly magnetic metals, the net moment's fall with pressure was within 12% of the measured one in two of them, but three times too small in YFe₂, and in 29 crystals whose d ln m/d ln V was 1 or more, another meta-GGA found no magnetic order in half, and typically differed by a factor of two in the rest."}, "notes": ["The remaining notes are on the crystal's structure and ground state.", "r²SCAN+U can choose the wrong magnetic order, or give one to a crystal that really has none."], "caution": "Some of these results are doubtful; see the notes after them.", "values": {"log_moment_slope_with_log_volume": null, "hydrostatic_bulk_modulus_GPa": null}, "structure": {"cell": {"a": 3.844, "c": 7.72}, "sites": [["La", "2g", 0, 0, 0.2537], ["Mn", "1c", 0.5, 0.5, 0], ["Al", "1d", 0.5, 0.5, 0.5], ["O", "2e", 0, 0.5, 0.5], ["O", "2f", 0, 0.5, 0], ["O", "2h", 0.5, 0.5, 0.2598]], "relaxed_in": "r²SCAN+U (U = 1.7 eV on Mn)", "starting_structure": "a calculated one from the Alexandria database"}, "ground_state": {"method": "r²SCAN+U", "program": "dft", "energy_above_hull_meV_per_atom": 46, "magnetic_order": "antiferromagnetic", "kind_of_order_is_decided_in_this_method": false}, "notes_on_the_results": {"notes": ["Under pressure the cell's shape doesn't follow smoothly, so the numbers that follow may be far off, and don't count as results. With 2% less and more volume (steps of 0.02 in ln V), and the shape and atoms relaxed, in the same magnetic order, the pressure changes by +4.16 and −3.81 GPa, which is a bulk modulus of 199 GPa. Each 1% of volume changes a by 0.35% and c by 0.30%. The integral of the spin density's size, which is 0.42 μB per atom, changes by −0.41% when squeezed and by +0.45% when stretched, so d ln m/d ln V is 0.22.", "The remaining notes are on the crystal's structure and ground state.", "The magnetic order is undecided, since the lowest states are too close to rank with confidence.", "The Mn ions lie on a symmetry axis and, by a rough count from the net moment, may have their d level partly filled, and no run started from a Jahn–Teller distortion that alternates from ion to ion. So r²SCAN+U could have missed a gap that needs such a distortion, or an order of the orbitals or charges.", "The crystal comes out as a metal with its U, which suits insulators: a U favours moments, and an order of charges or orbitals that would open a gap can be missed."]}, "run_times": {"this_property": ["r²SCAN+U relaxation in a fixed cell, 7 runs (20 atoms, 392 k-points, spin-polarised): from 13 s (1 step) to 37 s (4 steps) on 16 vCPUs (AMD EPYC), summing to 3.5 min."]}}